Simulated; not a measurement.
{"formula": "Li2PaRuO6", "space_group": "R-3", "property": "effective masses", "method": {"name": "r²SCAN without spin–orbit coupling or phonons, as the bare bands' conductivity masses, averaged over each edge's carriers at 300 K", "program": "The DFT code and BoltzTraP2 26.3.1", "known_error": "We have no test on magnets or on bands as narrow as its holes', whose masses depend strongly on the functional, and whose real carriers often hop as small polarons."}, "notes": ["A carrier's mass is the harmonic mean over directions.", "The distance to the next band is the least at one k-point, among the states within 0.1 eV of the edge.", "The masses are averaged over magnetic domains.", "The moments are held in their order, which a real crystal may have lost at 300 K. Another order, even of nearly the same energy, can halve or double a heavy mass.", "In reality an actinide's 5f bands are much changed by spin–orbit coupling and by correlation, which are left out, so the figures for any edge that is made of them are only a rough guide.", "The remaining notes are on the crystal's structure and ground state.", "Few compounds of Pa have been made, so a missing competing phase is likelier than usual.", "A non-collinear magnetic order, of which none was calculated, may be lower.", "The magnetic orders were compared without spin–orbit coupling, which is strong on Ru, and can change which is lowest.", "r²SCAN can choose the wrong magnetic order, or give one to a crystal that really has none."], "caution": "Some of these results are doubtful; see the notes after them.", "values": {"electron_mass_mₑ": 2.1, "electron_masses_by_direction_mₑ": {"in the ab plane": 2.0, "along c": 2.3}, "electron_density_of_states_mass_mₑ": 3.5, "effective_density_of_conduction_states_at_300_K_per_cm3": 1.6e+20, "distance_to_the_next_conduction_band_of_its_spin_eV": 0.26, "hole_mass_mₑ": 3.0, "hole_masses_by_direction_mₑ": {"in the ab plane": 2.8, "along c": 3.4}, "hole_density_of_states_mass_mₑ": 3.6, "effective_density_of_valence_states_at_300_K_per_cm3": 1.7e+20, "distance_to_the_next_valence_band_of_its_spin_eV": 0.24}, "structure": {"cell": {"a": 5.133, "c": 15.035}, "sites": [["Li", "6c", 0, 0, 0.2029], ["Pa", "3a", 0, 0, 0], ["Ru", "3b", 0, 0, 0.5], ["O", "18f", 0.0089, 0.3696, 0.2406]], "relaxed_in": "r²SCAN", "starting_structure": "a calculated one from the Alexandria database"}, "ground_state": {"method": "r²SCAN", "program": "dft", "energy_above_hull_meV_per_atom": 47, "magnetic_order": "antiferromagnetic"}, "notes_on_the_results": {"notes": ["The gap of these bands, 1.10 eV, is well under HSE06's, 2.35, so their edges may be other states than the real ones, or have other shapes.", "The magnetic cell is twice as large as the crystal's primitive cell. That folds the bands, so the next band can be the same one, brought from another wavevector.", "The remaining notes are on the crystal's structure and ground state.", "Without a U, the gap in r²SCAN of a compound with moments on an open d shell can be several times too narrow."]}, "run_times": {"this_property": ["r²SCAN single point with band energies, 5 runs (20 atoms, 192 k-points, spin-polarised): from 28 s (bands at 114 k-points) to 71 s (bands at 320 k-points) on 16 vCPUs (Intel Xeon), summing to 4.0 min.", "BoltzTraP2, band interpolation and Boltzmann transport (20 atoms, 12 bands, 634 irreducible k-points): 14 s on 4 vCPUs (AMD EPYC).", "Together these used 65 vCPU-minutes."]}}